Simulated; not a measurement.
{"series": "A molecule breaks one of a surface atom's bonds (the etchant: HF; the proton's relay: a group of the surface; the surface: β-Si₃N₄(0001) with 6.0 OH and 6.0 NH per nm²; the site: 1; the bond: to *NH (a back bond); the atom's bonds to the solid: 3)", "what_changes": "the atom's end groups", "about": "These values are gathered from the members' own records, and the series may have further members that aren't given here. A pair of members is compared in the methods that have both. The methods disagree on it if two put it in opposite orders, each by more than any stated margin, and it's otherwise too close to tell if one is within that margin. Signs are counted likewise. A percentage is null where the mean size is within the margin. Agreement between methods doesn't show that they're right.", "quantities": [{"quantity": "the barrier from the lowest earlier minimum on the surface to the saddle, in eV", "methods_and_checks": ["Plane-wave PAW DFT on slabs in VASP 6.6.1, with no zero-point terms. A learned potential proposed the structures, r²SCAN+rVV10 converged them, and any other method is a single point on those. Where 17 saddles from the same search were set against experiments, mostly for small molecules on silicon and metals, r²SCAN+rVV10's energy from the gas was off by 0.38 eV on average (70% of their mean size), and too low in 16. Against seven measured activation energies of eliminations from silanes, halodisilanes and germanes in the gas, r²SCAN+rVV10 with zero-point terms was off by 0.18 eV on average (8%), and missed our mark on the changes between like reactions (0.28 eV off, or about 100% of their mean size). On those molecules ωB97M-V (7%) and CCSD(T) (5%) met our marks. The highest step of one atom's removal didn't predict the measured activation energies of eight whole etches of Si and SiO₂, and missed our mark. Three of those, all by halogens or their atoms, had a stage for which no path to a stable product was found, and the other five were off by 0.8 eV on average (about 80%). These checks, and any counts of repeated searches, are from calculations in our DFT code, another code. The quickest 26 of 28 steps that were searched afresh in both codes had the same sort of outcome, though in one a search found only a part of the path. Their r²SCAN+rVV10 barriers and other energies differed by a mean 0.018 eV (under 2%), and by at most 0.05 eV but for two reaction energies (0.13 and 0.28 eV), whose searches probably found different products. The other 2 weren't compared. RPBE has no dispersion term, so can put a state that dispersion binds, as it does a large adsorbed molecule, far too high. The methods' agreement is therefore also counted without it. A value “on a cluster” is a hybrid's on the slab, corrected to the named method on a cluster that is cut from it, and so isn't independent of that hybrid's."], "members": [{"member": "(OH)", "note": "Its own record lists a doubt. The bond may stay as a dative one, so this is an addition across it.", "r²SCAN+rVV10": 1.06, "CCSD(T) on a cluster": 1.14, "HSE06-D3(BJ)": 1.18, "rev-vdW-DF2": 1.04, "RPBE": 1.33, "ωB97M-V on a cluster": 1.05}, {"member": "F", "note": "Its own record lists a doubt. The bond may stay as a dative one, so this is an addition across it.", "r²SCAN+rVV10": 1.26, "CCSD(T) on a cluster": 1.49, "HSE06-D3(BJ)": 1.37, "rev-vdW-DF2": 1.24, "RPBE": 1.42, "ωB97M-V on a cluster": 1.37}], "agreement": {"margin": 0.03, "all methods but CCSD(T) on a cluster and RPBE and ωB97M-V on a cluster": {"on_each_member's_sign": {"agree": 2, "disagree": 0}, "on_each_pair's_order": {"agree": 1, "disagree": 0}}, "all methods": {"on_each_member's_sign": {"agree": 2, "disagree": 0}, "on_each_pair's_order": {"agree": 1, "disagree": 0}}, "HSE06-D3(BJ) against r²SCAN+rVV10": {"on_each_member's_sign": {"agree": 2, "disagree": 0}, "on_each_pair's_order": {"agree": 1, "disagree": 0}, "mean_difference": 0.115, "mean_absolute_difference_as_percent_of_the_mean_size": 9.9, "mean_absolute_difference_in_changes_between_members_as_percent_of_their_mean_size": 5.0}, "rev-vdW-DF2 against r²SCAN+rVV10": {"on_each_member's_sign": {"agree": 2, "disagree": 0}, "on_each_pair's_order": {"agree": 1, "disagree": 0}, "mean_difference": -0.02, "mean_absolute_difference_as_percent_of_the_mean_size": 1.7, "mean_absolute_difference_in_changes_between_members_as_percent_of_their_mean_size": 0.0}, "CCSD(T) on a cluster against r²SCAN+rVV10": {"on_each_member's_sign": {"agree": 2, "disagree": 0}, "on_each_pair's_order": {"agree": 1, "disagree": 0}, "mean_difference": 0.155, "mean_absolute_difference_as_percent_of_the_mean_size": 13.4, "mean_absolute_difference_in_changes_between_members_as_percent_of_their_mean_size": 75.0}, "RPBE against r²SCAN+rVV10": {"on_each_member's_sign": {"agree": 2, "disagree": 0}, "on_each_pair's_order": {"agree": 1, "disagree": 0}, "mean_difference": 0.215, "mean_absolute_difference_as_percent_of_the_mean_size": 18.5, "mean_absolute_difference_in_changes_between_members_as_percent_of_their_mean_size": 55.0}, "ωB97M-V on a cluster against r²SCAN+rVV10": {"on_each_member's_sign": {"agree": 2, "disagree": 0}, "on_each_pair's_order": {"agree": 1, "disagree": 0}, "mean_difference": 0.05, "mean_absolute_difference_as_percent_of_the_mean_size": 5.2, "mean_absolute_difference_in_changes_between_members_as_percent_of_their_mean_size": 60.0}}}, {"quantity": "the largest rise on the whole way from the reactants to the products, any desorption included, in eV", "methods_and_checks": ["Plane-wave PAW DFT on slabs in VASP 6.6.1, with no zero-point terms. A learned potential proposed the structures, r²SCAN+rVV10 converged them, and any other method is a single point on those. Where 17 saddles from the same search were set against experiments, mostly for small molecules on silicon and metals, r²SCAN+rVV10's energy from the gas was off by 0.38 eV on average (70% of their mean size), and too low in 16. Against seven measured activation energies of eliminations from silanes, halodisilanes and germanes in the gas, r²SCAN+rVV10 with zero-point terms was off by 0.18 eV on average (8%), and missed our mark on the changes between like reactions (0.28 eV off, or about 100% of their mean size). On those molecules ωB97M-V (7%) and CCSD(T) (5%) met our marks. The highest step of one atom's removal didn't predict the measured activation energies of eight whole etches of Si and SiO₂, and missed our mark. Three of those, all by halogens or their atoms, had a stage for which no path to a stable product was found, and the other five were off by 0.8 eV on average (about 80%). These checks, and any counts of repeated searches, are from calculations in our DFT code, another code. The quickest 26 of 28 steps that were searched afresh in both codes had the same sort of outcome, though in one a search found only a part of the path. Their r²SCAN+rVV10 barriers and other energies differed by a mean 0.018 eV (under 2%), and by at most 0.05 eV but for two reaction energies (0.13 and 0.28 eV), whose searches probably found different products. The other 2 weren't compared. RPBE has no dispersion term, so can put a state that dispersion binds, as it does a large adsorbed molecule, far too high. The methods' agreement is therefore also counted without it. A value “on a cluster” is a hybrid's on the slab, corrected to the named method on a cluster that is cut from it, and so isn't independent of that hybrid's."], "members": [{"member": "(OH)", "note": "Its own record lists a doubt. The bond may stay as a dative one, so this is an addition across it.", "r²SCAN+rVV10": 1.06, "CCSD(T) on a cluster": 1.14, "HSE06-D3(BJ)": 1.18, "rev-vdW-DF2": 1.04, "RPBE": 1.33, "ωB97M-V on a cluster": 1.05}, {"member": "F", "note": "Its own record lists a doubt. The bond may stay as a dative one, so this is an addition across it.", "r²SCAN+rVV10": 1.26, "CCSD(T) on a cluster": 1.49, "HSE06-D3(BJ)": 1.37, "rev-vdW-DF2": 1.24, "RPBE": 1.42, "ωB97M-V on a cluster": 1.37}], "agreement": {"margin": 0.03, "all methods but CCSD(T) on a cluster and RPBE and ωB97M-V on a cluster": {"on_each_member's_sign": {"agree": 2, "disagree": 0}, "on_each_pair's_order": {"agree": 1, "disagree": 0}}, "all methods": {"on_each_member's_sign": {"agree": 2, "disagree": 0}, "on_each_pair's_order": {"agree": 1, "disagree": 0}}, "HSE06-D3(BJ) against r²SCAN+rVV10": {"on_each_member's_sign": {"agree": 2, "disagree": 0}, "on_each_pair's_order": {"agree": 1, "disagree": 0}, "mean_difference": 0.115, "mean_absolute_difference_as_percent_of_the_mean_size": 9.9, "mean_absolute_difference_in_changes_between_members_as_percent_of_their_mean_size": 5.0}, "rev-vdW-DF2 against r²SCAN+rVV10": {"on_each_member's_sign": {"agree": 2, "disagree": 0}, "on_each_pair's_order": {"agree": 1, "disagree": 0}, "mean_difference": -0.02, "mean_absolute_difference_as_percent_of_the_mean_size": 1.7, "mean_absolute_difference_in_changes_between_members_as_percent_of_their_mean_size": 0.0}, "CCSD(T) on a cluster against r²SCAN+rVV10": {"on_each_member's_sign": {"agree": 2, "disagree": 0}, "on_each_pair's_order": {"agree": 1, "disagree": 0}, "mean_difference": 0.155, "mean_absolute_difference_as_percent_of_the_mean_size": 13.4, "mean_absolute_difference_in_changes_between_members_as_percent_of_their_mean_size": 75.0}, "RPBE against r²SCAN+rVV10": {"on_each_member's_sign": {"agree": 2, "disagree": 0}, "on_each_pair's_order": {"agree": 1, "disagree": 0}, "mean_difference": 0.215, "mean_absolute_difference_as_percent_of_the_mean_size": 18.5, "mean_absolute_difference_in_changes_between_members_as_percent_of_their_mean_size": 55.0}, "ωB97M-V on a cluster against r²SCAN+rVV10": {"on_each_member's_sign": {"agree": 2, "disagree": 0}, "on_each_pair's_order": {"agree": 1, "disagree": 0}, "mean_difference": 0.05, "mean_absolute_difference_as_percent_of_the_mean_size": 5.2, "mean_absolute_difference_in_changes_between_members_as_percent_of_their_mean_size": 60.0}}}, {"quantity": "the saddle's energy from the gas, in eV", "methods_and_checks": ["Plane-wave PAW DFT on slabs in VASP 6.6.1, with no zero-point terms. A learned potential proposed the structures, r²SCAN+rVV10 converged them, and any other method is a single point on those. Where 17 saddles from the same search were set against experiments, mostly for small molecules on silicon and metals, r²SCAN+rVV10's energy from the gas was off by 0.38 eV on average (70% of their mean size), and too low in 16. Against seven measured activation energies of eliminations from silanes, halodisilanes and germanes in the gas, r²SCAN+rVV10 with zero-point terms was off by 0.18 eV on average (8%), and missed our mark on the changes between like reactions (0.28 eV off, or about 100% of their mean size). On those molecules ωB97M-V (7%) and CCSD(T) (5%) met our marks. The highest step of one atom's removal didn't predict the measured activation energies of eight whole etches of Si and SiO₂, and missed our mark. Three of those, all by halogens or their atoms, had a stage for which no path to a stable product was found, and the other five were off by 0.8 eV on average (about 80%). These checks, and any counts of repeated searches, are from calculations in our DFT code, another code. The quickest 26 of 28 steps that were searched afresh in both codes had the same sort of outcome, though in one a search found only a part of the path. Their r²SCAN+rVV10 barriers and other energies differed by a mean 0.018 eV (under 2%), and by at most 0.05 eV but for two reaction energies (0.13 and 0.28 eV), whose searches probably found different products. The other 2 weren't compared. RPBE has no dispersion term, so can put a state that dispersion binds, as it does a large adsorbed molecule, far too high. The methods' agreement is therefore also counted without it. A value “on a cluster” is a hybrid's on the slab, corrected to the named method on a cluster that is cut from it, and so isn't independent of that hybrid's."], "members": [{"member": "(OH)", "note": "Its own record lists a doubt. The bond may stay as a dative one, so this is an addition across it.", "r²SCAN+rVV10": 0.47, "CCSD(T) on a cluster": 0.75, "HSE06-D3(BJ)": 0.69, "rev-vdW-DF2": 0.53, "RPBE": 1.12, "ωB97M-V on a cluster": 0.62}, {"member": "F", "note": "Its own record lists a doubt. The bond may stay as a dative one, so this is an addition across it.", "r²SCAN+rVV10": 0.64, "CCSD(T) on a cluster": 0.94, "HSE06-D3(BJ)": 0.8, "rev-vdW-DF2": 0.66, "RPBE": 1.12, "ωB97M-V on a cluster": 0.81}], "agreement": {"margin": 0.03, "all methods but CCSD(T) on a cluster and RPBE and ωB97M-V on a cluster": {"on_each_member's_sign": {"agree": 2, "disagree": 0}, "on_each_pair's_order": {"agree": 1, "disagree": 0}}, "all methods": {"on_each_member's_sign": {"agree": 2, "disagree": 0}, "on_each_pair's_order": {"agree": 0, "disagree": 0, "too_close_to_tell": 1}}, "HSE06-D3(BJ) against r²SCAN+rVV10": {"on_each_member's_sign": {"agree": 2, "disagree": 0}, "on_each_pair's_order": {"agree": 1, "disagree": 0}, "mean_difference": 0.19, "mean_absolute_difference_as_percent_of_the_mean_size": 34.2, "mean_absolute_difference_in_changes_between_members_as_percent_of_their_mean_size": 35.3}, "rev-vdW-DF2 against r²SCAN+rVV10": {"on_each_member's_sign": {"agree": 2, "disagree": 0}, "on_each_pair's_order": {"agree": 1, "disagree": 0}, "mean_difference": 0.04, "mean_absolute_difference_as_percent_of_the_mean_size": 7.2, "mean_absolute_difference_in_changes_between_members_as_percent_of_their_mean_size": 23.5}, "CCSD(T) on a cluster against r²SCAN+rVV10": {"on_each_member's_sign": {"agree": 2, "disagree": 0}, "on_each_pair's_order": {"agree": 1, "disagree": 0}, "mean_difference": 0.29, "mean_absolute_difference_as_percent_of_the_mean_size": 52.3, "mean_absolute_difference_in_changes_between_members_as_percent_of_their_mean_size": 11.8}, "RPBE against r²SCAN+rVV10": {"on_each_member's_sign": {"agree": 2, "disagree": 0}, "on_each_pair's_order": {"agree": 0, "disagree": 0, "too_close_to_tell": 1}, "mean_difference": 0.565, "mean_absolute_difference_as_percent_of_the_mean_size": 101.8, "mean_absolute_difference_in_changes_between_members_as_percent_of_their_mean_size": 100.0}, "ωB97M-V on a cluster against r²SCAN+rVV10": {"on_each_member's_sign": {"agree": 2, "disagree": 0}, "on_each_pair's_order": {"agree": 1, "disagree": 0}, "mean_difference": 0.16, "mean_absolute_difference_as_percent_of_the_mean_size": 28.8, "mean_absolute_difference_in_changes_between_members_as_percent_of_their_mean_size": 11.8}}}, {"quantity": "the adsorption energy, in eV", "methods_and_checks": ["Plane-wave PAW DFT on slabs in VASP 6.6.1, with no zero-point terms. A learned potential proposed the structures, r²SCAN+rVV10 converged them, and any other method is a single point on those. Where 17 saddles from the same search were set against experiments, mostly for small molecules on silicon and metals, r²SCAN+rVV10's energy from the gas was off by 0.38 eV on average (70% of their mean size), and too low in 16. Against seven measured activation energies of eliminations from silanes, halodisilanes and germanes in the gas, r²SCAN+rVV10 with zero-point terms was off by 0.18 eV on average (8%), and missed our mark on the changes between like reactions (0.28 eV off, or about 100% of their mean size). On those molecules ωB97M-V (7%) and CCSD(T) (5%) met our marks. The highest step of one atom's removal didn't predict the measured activation energies of eight whole etches of Si and SiO₂, and missed our mark. Three of those, all by halogens or their atoms, had a stage for which no path to a stable product was found, and the other five were off by 0.8 eV on average (about 80%). These checks, and any counts of repeated searches, are from calculations in our DFT code, another code. The quickest 26 of 28 steps that were searched afresh in both codes had the same sort of outcome, though in one a search found only a part of the path. Their r²SCAN+rVV10 barriers and other energies differed by a mean 0.018 eV (under 2%), and by at most 0.05 eV but for two reaction energies (0.13 and 0.28 eV), whose searches probably found different products. The other 2 weren't compared. RPBE has no dispersion term, so can put a state that dispersion binds, as it does a large adsorbed molecule, far too high. The methods' agreement is therefore also counted without it. A value “on a cluster” is a hybrid's on the slab, corrected to the named method on a cluster that is cut from it, and so isn't independent of that hybrid's."], "members": [{"member": "(OH)", "note": "Its own record lists a doubt. The bond may stay as a dative one, so this is an addition across it.", "r²SCAN+rVV10": -0.59, "CCSD(T) on a cluster": -0.39, "HSE06-D3(BJ)": -0.49, "rev-vdW-DF2": -0.51, "RPBE": -0.21, "ωB97M-V on a cluster": -0.43}, {"member": "F", "note": "Its own record lists a doubt. The bond may stay as a dative one, so this is an addition across it.", "r²SCAN+rVV10": -0.63, "CCSD(T) on a cluster": -0.56, "HSE06-D3(BJ)": -0.56, "rev-vdW-DF2": -0.58, "RPBE": -0.3, "ωB97M-V on a cluster": -0.56}], "agreement": {"margin": 0.03, "all methods but CCSD(T) on a cluster and RPBE and ωB97M-V on a cluster": {"on_each_member's_sign": {"agree": 2, "disagree": 0}, "on_each_pair's_order": {"agree": 1, "disagree": 0}}, "all methods": {"on_each_member's_sign": {"agree": 2, "disagree": 0}, "on_each_pair's_order": {"agree": 1, "disagree": 0}}, "HSE06-D3(BJ) against r²SCAN+rVV10": {"on_each_member's_sign": {"agree": 2, "disagree": 0}, "on_each_pair's_order": {"agree": 1, "disagree": 0}, "mean_difference": 0.085, "mean_absolute_difference_as_percent_of_the_mean_size": 13.9, "mean_absolute_difference_in_changes_between_members_as_percent_of_their_mean_size": 75.0}, "rev-vdW-DF2 against r²SCAN+rVV10": {"on_each_member's_sign": {"agree": 2, "disagree": 0}, "on_each_pair's_order": {"agree": 1, "disagree": 0}, "mean_difference": 0.065, "mean_absolute_difference_as_percent_of_the_mean_size": 10.7, "mean_absolute_difference_in_changes_between_members_as_percent_of_their_mean_size": 75.0}, "CCSD(T) on a cluster against r²SCAN+rVV10": {"on_each_member's_sign": {"agree": 2, "disagree": 0}, "on_each_pair's_order": {"agree": 1, "disagree": 0}, "mean_difference": 0.135, "mean_absolute_difference_as_percent_of_the_mean_size": 22.1, "mean_absolute_difference_in_changes_between_members_as_percent_of_their_mean_size": 325.0}, "RPBE against r²SCAN+rVV10": {"on_each_member's_sign": {"agree": 2, "disagree": 0}, "on_each_pair's_order": {"agree": 1, "disagree": 0}, "mean_difference": 0.355, "mean_absolute_difference_as_percent_of_the_mean_size": 58.2, "mean_absolute_difference_in_changes_between_members_as_percent_of_their_mean_size": 125.0}, "ωB97M-V on a cluster against r²SCAN+rVV10": {"on_each_member's_sign": {"agree": 2, "disagree": 0}, "on_each_pair's_order": {"agree": 1, "disagree": 0}, "mean_difference": 0.115, "mean_absolute_difference_as_percent_of_the_mean_size": 18.9, "mean_absolute_difference_in_changes_between_members_as_percent_of_their_mean_size": 225.0}}}, {"quantity": "the reaction energy, in eV", "methods_and_checks": ["Plane-wave PAW DFT on slabs in VASP 6.6.1, with no zero-point terms. A learned potential proposed the structures, r²SCAN+rVV10 converged them, and any other method is a single point on those. Where 17 saddles from the same search were set against experiments, mostly for small molecules on silicon and metals, r²SCAN+rVV10's energy from the gas was off by 0.38 eV on average (70% of their mean size), and too low in 16. Against seven measured activation energies of eliminations from silanes, halodisilanes and germanes in the gas, r²SCAN+rVV10 with zero-point terms was off by 0.18 eV on average (8%), and missed our mark on the changes between like reactions (0.28 eV off, or about 100% of their mean size). On those molecules ωB97M-V (7%) and CCSD(T) (5%) met our marks. The highest step of one atom's removal didn't predict the measured activation energies of eight whole etches of Si and SiO₂, and missed our mark. Three of those, all by halogens or their atoms, had a stage for which no path to a stable product was found, and the other five were off by 0.8 eV on average (about 80%). These checks, and any counts of repeated searches, are from calculations in our DFT code, another code. The quickest 26 of 28 steps that were searched afresh in both codes had the same sort of outcome, though in one a search found only a part of the path. Their r²SCAN+rVV10 barriers and other energies differed by a mean 0.018 eV (under 2%), and by at most 0.05 eV but for two reaction energies (0.13 and 0.28 eV), whose searches probably found different products. The other 2 weren't compared. RPBE has no dispersion term, so can put a state that dispersion binds, as it does a large adsorbed molecule, far too high. The methods' agreement is therefore also counted without it. A value “on a cluster” is a hybrid's on the slab, corrected to the named method on a cluster that is cut from it, and so isn't independent of that hybrid's."], "members": [{"member": "(OH)", "note": "Its own record lists a doubt. The bond may stay as a dative one, so this is an addition across it. It's to the lowest product found. The path's own is +0.33 eV in r²SCAN+rVV10. ", "r²SCAN+rVV10": 0.21, "HSE06-D3(BJ)": 0.4, "rev-vdW-DF2": 0.3, "RPBE": 0.84}, {"member": "F", "note": "Its own record lists a doubt. The bond may stay as a dative one, so this is an addition across it.", "r²SCAN+rVV10": 0.19, "CCSD(T) on a cluster": 0.39, "HSE06-D3(BJ)": 0.34, "rev-vdW-DF2": 0.3, "RPBE": 0.81, "ωB97M-V on a cluster": 0.3}], "agreement": {"margin": 0.03, "all methods but RPBE and CCSD(T) on a cluster and ωB97M-V on a cluster": {"on_each_member's_sign": {"agree": 2, "disagree": 0}, "on_each_pair's_order": {"agree": 0, "disagree": 0, "too_close_to_tell": 1}}, "all methods": {"on_each_member's_sign": {"agree": 2, "disagree": 0}, "on_each_pair's_order": {"agree": 0, "disagree": 0, "too_close_to_tell": 1}}, "HSE06-D3(BJ) against r²SCAN+rVV10": {"on_each_member's_sign": {"agree": 2, "disagree": 0}, "on_each_pair's_order": {"agree": 0, "disagree": 0, "too_close_to_tell": 1}, "mean_difference": 0.17, "mean_absolute_difference_as_percent_of_the_mean_size": 85.0, "mean_absolute_difference_in_changes_between_members_as_percent_of_their_mean_size": null}, "rev-vdW-DF2 against r²SCAN+rVV10": {"on_each_member's_sign": {"agree": 2, "disagree": 0}, "on_each_pair's_order": {"agree": 0, "disagree": 0, "too_close_to_tell": 1}, "mean_difference": 0.1, "mean_absolute_difference_as_percent_of_the_mean_size": 50.0, "mean_absolute_difference_in_changes_between_members_as_percent_of_their_mean_size": null}, "RPBE against r²SCAN+rVV10": {"on_each_member's_sign": {"agree": 2, "disagree": 0}, "on_each_pair's_order": {"agree": 0, "disagree": 0, "too_close_to_tell": 1}, "mean_difference": 0.625, "mean_absolute_difference_as_percent_of_the_mean_size": 312.5, "mean_absolute_difference_in_changes_between_members_as_percent_of_their_mean_size": null}}}]}